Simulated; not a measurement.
{"formula": "Nb4RhPt3", "space_group": "P4/mmm", "property": "Bader charges", "method": {"name": "r²SCAN, with Bader's analysis of the density", "program": "our DFT code", "known_error": "In our tests on over 100 crystals, our DFT code's and VASP's mean charges of an element differed by 0.01 e in the median, and by about 0.3 e at most, in perchlorates, where our DFT code's match a calculation with all the electrons."}, "notes": ["Sites are numbered by element in the order of the structure's list, and are given only where an element's atoms differ by 0.05 e or more.", "A Bader charge is not an oxidation state: in a salt it's usually smaller, and in an alloy it also counts how the atoms share the space.", "Our own script averages the atoms' charges, and gives any maximum of the density on a bond between two like atoms of a non-metal or metalloid to those atoms.", "Electrons between the atoms, as in an electride, count as an atom's unless the density has a maximum there.", "The values leave out spin–orbit coupling."], "caution": "The crystal's structure or ground state is in some doubt; see the notes after the results.", "values": {"mean_charges_e": {"Nb": 1.1, "Rh": -1.03, "Pt": -1.12}, "charges_of_unlike_sites_e": {"Nb1": 1.06, "Nb2": 1.13}, "mean_basin_volumes_Å3": {"Nb": 13.3, "Rh": 17.3, "Pt": 19.2}}, "structure": {"cell": {"a": 2.809, "c": 16.24}, "sites": [["Nb", "2g", 0, 0, 0.1195], ["Nb", "2g", 0, 0, 0.3733], ["Rh", "1c", 0.5, 0.5, 0], ["Pt", "1d", 0.5, 0.5, 0.5], ["Pt", "2h", 0.5, 0.5, 0.2481]], "relaxed_in": "r²SCAN", "starting_structure": "a calculated one from the Alexandria database"}, "ground_state": {"method": "r²SCAN", "program": "our DFT code", "energy_above_hull_meV_per_atom": 20, "magnetic_order": "none"}, "notes_on_the_results": {"notes": ["The remaining notes are on the crystal's structure and ground state.", "The crystal lies 20 meV per atom above another structure of this formula, one from OQMD in space group C2/m."]}, "run_times": {"this_property": ["Our DFT code, r²SCAN single point with Bader charges (8 atoms, 676 k-points): 17 s on 4 vCPUs (AMD EPYC)."]}}